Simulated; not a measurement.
{"material": "amorphous B₀.₉Mg₀.₁O₀.₈₈N₀.₃₈ on Ge", "family": "amorphous insulators on silicon, germanium and other cubic channels", "design": {"channel": "Ge", "host": "B", "guest": "Mg", "share": 0.1, "nitrogen": 0.3}, "what": "one periodic stack of amorphous B₀.₉Mg₀.₁O₀.₈₈N₀.₃₈ and Ge(001), with two interfaces", "formula": "Mg8B69Ge88N33O78", "method": "A stack is periodic, with two abrupt interfaces on Ge(001), and has no native oxide, interlayer, hydrogen or fixed charge. The insulator has just enough extra anions to take the electrons of the faces' cut bonds. The insulator was melted and quenched between the faces by the learned potential PET-MAD, with every mass set to 25 u, under restraints that keep the channel whole, its back bonds free of anions, the anions apart and the film unpolarised. Then r²SCAN relaxed it for up to about eight steps at one k-point, with the channel's inner planes held, and lined up the two sides by the potentials at their atoms. The insulator's edges are medians over 6 cells of the glass alone, which PET-MAD quenched and r²SCAN relaxed. They are from PBE0 with 1/ε∞ of exact exchange, in one snapshot of PET-MAD's zero-point and 300 K vibrations. The channel's edges are HSE06's at r²SCAN's lattice, with the valence edge raised as spin–orbit coupling raises r²SCAN's. The code is our DFT code, but for the channel's lattice and spin–orbit shift and the glass's ε∞, which are VASP's.", "check_against_measurements": {"summary": "This method failed its check, against internal photoemission from one group on 12 channels and photoemission from seven groups on silicon. Between channels, a change in the insulator's conduction edge over the channel's valence edge was 0.68 eV off (root mean square), where 0.5 was allowed and predicting no change gives 0.70. A change of insulator was 0.69 eV off for electrons, against 0.64, and 0.87 for holes, against 0.92. Without silica, both were about twice as far off as predicting no change. Against internal photoemission, the conduction edges of insulators other than silica lay 0.5 eV too low on silicon, on average, and 0.5 eV too high on germanium. Barriers for holes were 0.7 eV too high on average, and Al₂O₃'s and HfO₂'s on silicon 0.9 to 2.3 eV too high. Nine of the alloy channels weren't compared, SiGe among them. The channel's gap, which the barrier for electrons subtracts, is unchecked, as are the density, the permittivity and the bonds.", "properties": {}}, "caveats": ["The potential feels no long-range field, and it sets where the ions near the interface end up, and so the interface's dipole. Melting eight pairs again in r²SCAN moved their mean barriers by up to 0.7 eV, and the standard errors leave that out.", "A stack has a gap if r²SCAN gives it over 0.3 eV at its one k-point. The others are averaged in, and the mean is unsound if they are the majority.", "By our own rule, a cell is partly crystallised if its cations' strongest Bragg peak is over half a perfect crystal's. Glassy ones have 0.15 to 0.4 of it, and some lie between.", "The hybrid's gaps of these glasses can miss those of real films by about 2 eV either way. Silica's is 9.9 eV against a measured 8.9 (Afanas'ev and Stesmans, 2000)."], "this_stack": {"electron_barrier_ev": null, "hole_barrier_ev": null, "r2scan_gap_at_one_k_point_ev": 0.034}, "mean_of_all_stacks": {"electron_barrier_ev": null, "hole_barrier_ev": null, "percent_with_a_gap": 0.0}, "partly_crystallised": false, "strongest_bragg_peak_of_the_cations": 0.157, "mean_atom_of_the_channel_faces": {"bonds_to_insulator_anions": 1.875, "bonds_to_insulator_cations": 0.0, "bonds_along_the_face": 0.125, "share_with_under_four_bonds": 0.062}, "largest_force_left_ev_angstrom": 0.426, "quench_ps": 14.1, "structure_from_learned_potential": {"lattice_angstrom": [[11.361, 0.0, 0.0], [0.0, 11.361, 0.0], [0.0, 0.0, 34.366]], "sites_fractional": [["Ge", 0.9704, 0.9556, 0.4148], ["Ge", 0.2399, 0.2454, 0.4092], ["Ge", 0.0014, 0.4894, 0.4155], ["Ge", 0.2614, 0.7686, 0.4062], ["Ge", 0.5229, 0.0013, 0.4178], ["Ge", 0.7199, 0.2219, 0.4176], ["Ge", 0.5537, 0.5496, 0.4368], ["Ge", 0.7601, 0.7516, 0.4065], ["Ge", 0.1339, 0.3873, 0.37], ["Ge", 0.3834, 0.1205, 0.3749], ["Ge", 0.1163, 0.8739, 0.3673], ["Ge", 0.4072, 0.6281, 0.3775], ["Ge", 0.6132, 0.3827, 0.3798], ["Ge", 0.8761, 0.1247, 0.3771], ["Ge", 0.6275, 0.8781, 0.3693], ["Ge", 0.8806, 0.6139, 0.3704], ["Ge", 0.0021, 0.2513, 0.333], ["Ge", 0.2513, 0.0025, 0.3315], ["Ge", 0.9971, 0.7439, 0.3288], ["Ge", 0.2646, 0.5139, 0.3328], ["Ge", 0.5026, 0.2533, 0.3333], ["Ge", 0.7554, 0.0062, 0.3313], ["Ge", 0.5031, 0.7531, 0.3299], ["Ge", 0.7457, 0.491, 0.3326], ["Ge", 0.125, 0.125, 0.2893], ["Ge", 0.375, 0.375, 0.2893], ["Ge", 0.125, 0.625, 0.2893], ["Ge", 0.375, 0.875, 0.2893], ["Ge", 0.625, 0.125, 0.2893], ["Ge", 0.875, 0.375, 0.2893], ["Ge", 0.625, 0.625, 0.2893], ["Ge", 0.875, 0.875, 0.2893], ["Ge", 0.0, 0.0, 0.2479], ["Ge", 0.25, 0.25, 0.2479], ["Ge", 0.0, 0.5, 0.2479], ["Ge", 0.25, 0.75, 0.2479], ["Ge", 0.5, 0.0, 0.2479], ["Ge", 0.75, 0.25, 0.2479], ["Ge", 0.5, 0.5, 0.2479], ["Ge", 0.75, 0.75, 0.2479], ["Ge", 0.125, 0.375, 0.2066], ["Ge", 0.375, 0.125, 0.2066], ["Ge", 0.125, 0.875, 0.2066], ["Ge", 0.375, 0.625, 0.2066], ["Ge", 0.625, 0.375, 0.2066], ["Ge", 0.875, 0.125, 0.2066], ["Ge", 0.625, 0.875, 0.2066], ["Ge", 0.875, 0.625, 0.2066], ["Ge", 0.0, 0.25, 0.1653], ["Ge", 0.25, 0.0, 0.1653], ["Ge", 0.0, 0.75, 0.1653], ["Ge", 0.25, 0.5, 0.1653], ["Ge", 0.5, 0.25, 0.1653], ["Ge", 0.75, 0.0, 0.1653], ["Ge", 0.5, 0.75, 0.1653], ["Ge", 0.75, 0.5, 0.1653], ["Ge", 0.125, 0.125, 0.124], ["Ge", 0.375, 0.375, 0.124], ["Ge", 0.125, 0.625, 0.124], ["Ge", 0.375, 0.875, 0.124], ["Ge", 0.625, 0.125, 0.124], ["Ge", 0.875, 0.375, 0.124], ["Ge", 0.625, 0.625, 0.124], ["Ge", 0.875, 0.875, 0.124], ["Ge", 0.9946, 0.0043, 0.0841], ["Ge", 0.2568, 0.2474, 0.0822], ["Ge", 0.0048, 0.4984, 0.0824], ["Ge", 0.2528, 0.7499, 0.0808], ["Ge", 0.4982, 0.9964, 0.0814], ["Ge", 0.7519, 0.2526, 0.0847], ["Ge", 0.497, 0.5, 0.0823], ["Ge", 0.7482, 0.7562, 0.0835], ["Ge", 0.1345, 0.3743, 0.042], ["Ge", 0.3825, 0.1263, 0.0388], ["Ge", 0.1291, 0.8908, 0.0448], ["Ge", 0.3865, 0.6303, 0.0381], ["Ge", 0.6235, 0.3683, 0.0441], ["Ge", 0.8655, 0.1249, 0.0427], ["Ge", 0.6225, 0.8723, 0.0392], ["Ge", 0.8783, 0.6313, 0.0456], ["Ge", 0.0174, 0.2289, 0.0048], ["Ge", 0.2354, 0.0181, 0.9992], ["Ge", 0.9799, 0.7859, 0.0082], ["Ge", 0.2673, 0.4922, 0.9989], ["Ge", 0.5502, 0.2103, 0.0009], ["Ge", 0.7046, 0.0447, 0.0016], ["Ge", 0.5451, 0.7116, 0.9928], ["Ge", 0.7454, 0.5085, 0.0087], ["O", 0.4288, 0.8657, 0.6381], ["N", 0.5794, 0.631, 0.5547], ["N", 0.9591, 0.5321, 0.7116], ["B", 0.1435, 0.49, 0.5598], ["N", 0.4799, 0.1939, 0.7926], ["O", 0.9332, 0.9436, 0.9216], ["N", 0.5541, 0.2001, 0.7226], ["B", 0.1057, 0.6476, 0.9575], ["B", 0.8259, 0.7206, 0.6522], ["O", 0.314, 0.0568, 0.6949], ["B", 0.2576, 0.2325, 0.4891], ["O", 0.7364, 0.0111, 0.6216], ["O", 0.9075, 0.4378, 0.9151], ["B", 0.6886, 0.1948, 0.8905], ["B", 0.0994, 0.6584, 0.4568], ["N", 0.1298, 0.1415, 0.8775], ["N", 0.8841, 0.4282, 0.4971], ["O", 0.0401, 0.5579, 0.8796], ["O", 0.4849, 0.6584, 0.8589], ["O", 0.3198, 0.9224, 0.5133], ["O", 0.3932, 0.8401, 0.9101], ["O", 0.2906, 0.0167, 0.9028], ["O", 0.6122, 0.5174, 0.6432], ["B", 0.8184, 0.9354, 0.6384], ["O", 0.6693, 0.9274, 0.4882], ["O", 0.4433, 0.6669, 0.9474], ["O", 0.1744, 0.5022, 0.7228], ["O", 0.1222, 0.1288, 0.9823], ["B", 0.4614, 0.782, 0.9367], ["B", 0.1714, 0.0318, 0.8861], ["B", 0.3895, 0.211, 0.5432], ["O", 0.6694, 0.6616, 0.4379], ["N", 0.9187, 0.9309, 0.5378], ["B", 0.9753, 0.2363, 0.8066], ["O", 0.4656, 0.3949, 0.8174], ["Mg", 0.4321, 0.555, 0.9019], ["B", 0.7386, 0.5301, 0.8516], ["Mg", 0.4587, 0.9597, 0.6811], ["O", 0.8936, 0.8998, 0.7978], ["B", 0.0139, 0.9376, 0.6746], ["B", 0.4129, 0.8655, 0.6003], ["B", 0.5399, 0.6112, 0.8279], ["B", 0.5212, 0.7358, 0.5492], ["B", 0.626, 0.1153, 0.7027], ["O", 0.744, 0.4105, 0.8517], ["B", 0.2265, 0.4671, 0.9285], ["B", 0.5831, 0.343, 0.9271], ["O", 0.9153, 0.3302, 0.8239], ["O", 0.5892, 0.089, 0.665], ["O", 0.7939, 0.5913, 0.5371], ["B", 0.8496, 0.721, 0.8667], ["O", 0.5161, 0.3873, 0.6886], ["B", 0.0008, 0.8762, 0.8961], ["B", 0.6318, 0.0095, 0.8611], ["O", 0.6724, 0.4546, 0.5215], ["N", 0.0327, 0.5539, 0.4634], ["B", 0.9745, 0.8533, 0.5613], ["B", 0.873, 0.991, 0.5107], ["B", 0.824, 0.1086, 0.8386], ["O", 0.9815, 0.2867, 0.9564], ["O", 0.1612, 0.7216, 0.8574], ["N", 0.3551, 0.0127, 0.7699], ["N", 0.2197, 0.4804, 0.5885], ["O", 0.6738, 0.2772, 0.7756], ["O", 0.1247, 0.1424, 0.4224], ["O", 0.2773, 0.8854, 0.8392], ["N", 0.9316, 0.7073, 0.7559], ["B", 0.4064, 0.678, 0.7713], ["B", 0.9232, 0.5285, 0.8903], ["O", 0.171, 0.6499, 0.4248], ["N", 0.7575, 0.0023, 0.843], ["O", 0.7567, 0.2872, 0.4633], ["B", 0.6879, 0.9318, 0.7254], ["O", 0.3551, 0.2642, 0.7006], ["O", 0.8603, 0.8511, 0.4313], ["N", 0.4692, 0.9194, 0.4615], ["O", 0.2871, 0.2929, 0.4561], ["Mg", 0.2155, 0.2504, 0.8446], ["O", 0.042, 0.7381, 0.9613], ["O", 0.6869, 0.2829, 0.9189], ["N", 0.0625, 0.9756, 0.4607], ["O", 0.1039, 0.9097, 0.6942], ["O", 0.5572, 0.927, 0.8506], ["B", 0.8605, 0.4572, 0.7086], ["B", 0.148, 0.4756, 0.8766], ["N", 0.0675, 0.4954, 0.532], ["N", 0.2551, 0.8645, 0.4506], ["O", 0.7783, 0.8593, 0.7417], ["B", 0.7565, 0.3203, 0.7553], ["O", 0.5846, 0.8929, 0.7144], ["N", 0.9591, 0.7634, 0.8829], ["O", 0.1823, 0.1844, 0.7287], ["N", 0.2923, 0.9135, 0.9671], ["B", 0.9239, 0.6592, 0.7163], ["N", 0.827, 0.5954, 0.8731], ["Mg", 0.4309, 0.8224, 0.8467], ["B", 0.9074, 0.3822, 0.95], ["B", 0.1868, 0.8414, 0.8576], ["O", 0.0259, 0.788, 0.5838], ["N", 0.4118, 0.4774, 0.63], ["N", 0.4262, 0.7961, 0.7803], ["O", 0.8211, 0.0594, 0.4848], ["O", 0.5486, 0.8339, 0.9582], ["B", 0.0448, 0.6903, 0.8591], ["O", 0.5634, 0.3164, 0.627], ["B", 0.0877, 0.4158, 0.8021], ["O", 0.8459, 0.3638, 0.7388], ["O", 0.1433, 0.3883, 0.9082], ["Mg", 0.1384, 0.2216, 0.928], ["N", 0.9228, 0.1196, 0.8105], ["B", 0.4481, 0.2777, 0.8243], ["N", 0.4699, 0.5874, 0.7918], ["B", 0.7095, 0.0264, 0.4701], ["B", 0.53, 0.24, 0.5993], ["O", 0.0789, 0.7644, 0.4753], ["O", 0.8757, 0.8813, 0.9873], ["N", 0.3241, 0.4216, 0.9544], ["O", 0.7924, 0.6124, 0.6387], ["O", 0.3162, 0.6417, 0.7454], ["B", 0.9909, 0.6325, 0.7865], ["O", 0.8854, 0.7277, 0.6874], ["B", 0.3718, 0.9924, 0.541], ["N", 0.1123, 0.9164, 0.883], ["Mg", 0.5075, 0.6137, 0.6078], ["N", 0.045, 0.5148, 0.7787], ["B", 0.3796, 0.3069, 0.9499], ["O", 0.4166, 0.0997, 0.5302], ["B", 0.348, 0.9038, 0.4749], ["N", 0.919, 0.9729, 0.6569], ["O", 0.9155, 0.3634, 0.4292], ["B", 0.3972, 0.9045, 0.7737], ["B", 0.1318, 0.8681, 0.4644], ["B", 0.3722, 0.1251, 0.7832], ["B", 0.5571, 0.8845, 0.4895], ["B", 0.3143, 0.4712, 0.6097], ["O", 0.9908, 0.6776, 0.8216], ["O", 0.7766, 0.7882, 0.8438], ["N", 0.7879, 0.2059, 0.8623], ["N", 0.5058, 0.289, 0.9574], ["B", 0.8629, 0.9468, 0.9529], ["N", 0.6038, 0.1062, 0.8868], ["O", 0.4426, 0.7607, 0.5804], ["B", 0.8677, 0.8201, 0.7629], ["B", 0.8525, 0.3593, 0.4637], ["O", 0.6557, 0.5797, 0.8284], ["B", 0.6431, 0.0781, 0.6275], ["Mg", 0.1894, 0.9882, 0.7339], ["O", 0.3882, 0.2437, 0.8558], ["B", 0.8039, 0.8965, 0.8293], ["O", 0.7865, 0.8168, 0.6339], ["O", 0.7733, 0.0271, 0.9551], ["N", 0.6474, 0.0883, 0.4401], ["B", 0.2896, 0.1653, 0.7058], ["B", 0.4231, 0.4727, 0.7904], ["O", 0.5268, 0.815, 0.5194], ["O", 0.3288, 0.4425, 0.7662], ["B", 0.7241, 0.5289, 0.655], ["O", 0.2691, 0.1962, 0.7907], ["B", 0.9979, 0.4943, 0.4994], ["B", 0.0633, 0.5088, 0.7365], ["B", 0.6711, 0.5687, 0.5388], ["O", 0.3752, 0.962, 0.5792], ["B", 0.9696, 0.0146, 0.7915], ["B", 0.792, 0.4827, 0.5181], ["O", 0.0645, 0.0031, 0.7717], ["B", 0.5642, 0.2173, 0.7637], ["O", 0.3046, 0.2715, 0.5234], ["O", 0.5874, 0.1329, 0.5975], ["O", 0.1846, 0.1343, 0.4891], ["O", 0.7131, 0.0548, 0.7225], ["B", 0.4735, 0.2856, 0.7015], ["B", 0.1744, 0.2208, 0.7667], ["B", 0.1261, 0.0866, 0.4578], ["O", 0.4405, 0.2657, 0.5739], ["O", 0.6603, 0.6107, 0.982], ["O", 0.2565, 0.5298, 0.892], ["O", 0.3167, 0.2154, 0.9374], ["N", 0.08, 0.2858, 0.7874], ["B", 0.3181, 0.9245, 0.9276], ["O", 0.1482, 0.4217, 0.8376], ["O", 0.8433, 0.419, 0.9811], ["B", 0.276, 0.5296, 0.7441], ["N", 0.1652, 0.5501, 0.9596], ["B", 0.518, 0.4193, 0.6469], ["B", 0.8169, 0.3179, 0.8476], ["O", 0.5479, 0.4372, 0.9083], ["O", 0.7657, 0.4593, 0.6858], ["Mg", 0.4272, 0.1312, 0.8975]]}, "structure_after_r2scan": {"lattice_angstrom": [[11.361, 0.0, 0.0], [0.0, 11.361, 0.0], [0.0, 0.0, 34.366]], "sites_fractional": [["Ge", 0.975, 0.9574, 0.4138], ["Ge", 0.2379, 0.2431, 0.4062], ["Ge", 0.9998, 0.4876, 0.4132], ["Ge", 0.2608, 0.7606, 0.407], ["Ge", 0.5193, 0.9961, 0.4184], ["Ge", 0.7103, 0.2189, 0.4158], ["Ge", 0.5766, 0.5789, 0.4586], ["Ge", 0.7637, 0.7534, 0.4081], ["Ge", 0.1302, 0.3841, 0.3686], ["Ge", 0.3831, 0.1166, 0.3749], ["Ge", 0.1204, 0.8733, 0.3661], ["Ge", 0.4012, 0.6145, 0.375], ["Ge", 0.6053, 0.3827, 0.3769], ["Ge", 0.8732, 0.1232, 0.3757], ["Ge", 0.6236, 0.8721, 0.3707], ["Ge", 0.8782, 0.6143, 0.3708], ["Ge", 0.9987, 0.2494, 0.3322], ["Ge", 0.2522, 0.0021, 0.3307], ["Ge", 0.9965, 0.7434, 0.3291], ["Ge", 0.2596, 0.5107, 0.3311], ["Ge", 0.5008, 0.2498, 0.3321], ["Ge", 0.7512, 0.0014, 0.3316], ["Ge", 0.4995, 0.7478, 0.3301], ["Ge", 0.7434, 0.4916, 0.3322], ["Ge", 0.125, 0.125, 0.2893], ["Ge", 0.375, 0.375, 0.2893], ["Ge", 0.125, 0.625, 0.2893], ["Ge", 0.375, 0.875, 0.2893], ["Ge", 0.625, 0.125, 0.2893], ["Ge", 0.875, 0.375, 0.2893], ["Ge", 0.625, 0.625, 0.2893], ["Ge", 0.875, 0.875, 0.2893], ["Ge", 0.0, 0.0, 0.2479], ["Ge", 0.25, 0.25, 0.2479], ["Ge", 0.0, 0.5, 0.2479], ["Ge", 0.25, 0.75, 0.2479], ["Ge", 0.5, 0.0, 0.2479], ["Ge", 0.75, 0.25, 0.2479], ["Ge", 0.5, 0.5, 0.2479], ["Ge", 0.75, 0.75, 0.2479], ["Ge", 0.125, 0.375, 0.2066], ["Ge", 0.375, 0.125, 0.2066], ["Ge", 0.125, 0.875, 0.2066], ["Ge", 0.375, 0.625, 0.2066], ["Ge", 0.625, 0.375, 0.2066], ["Ge", 0.875, 0.125, 0.2066], ["Ge", 0.625, 0.875, 0.2066], ["Ge", 0.875, 0.625, 0.2066], ["Ge", 0.0, 0.25, 0.1653], ["Ge", 0.25, 0.0, 0.1653], ["Ge", 0.0, 0.75, 0.1653], ["Ge", 0.25, 0.5, 0.1653], ["Ge", 0.5, 0.25, 0.1653], ["Ge", 0.75, 0.0, 0.1653], ["Ge", 0.5, 0.75, 0.1653], ["Ge", 0.75, 0.5, 0.1653], ["Ge", 0.125, 0.125, 0.124], ["Ge", 0.375, 0.375, 0.124], ["Ge", 0.125, 0.625, 0.124], ["Ge", 0.375, 0.875, 0.124], ["Ge", 0.625, 0.125, 0.124], ["Ge", 0.875, 0.375, 0.124], ["Ge", 0.625, 0.625, 0.124], ["Ge", 0.875, 0.875, 0.124], ["Ge", 0.9938, 0.0038, 0.0839], ["Ge", 0.2526, 0.2501, 0.0817], ["Ge", 0.0038, 0.4995, 0.0824], ["Ge", 0.2512, 0.7494, 0.0804], ["Ge", 0.4958, 0.9975, 0.0818], ["Ge", 0.7505, 0.2535, 0.0844], ["Ge", 0.4942, 0.5002, 0.0817], ["Ge", 0.7507, 0.7556, 0.0834], ["Ge", 0.1305, 0.3777, 0.0399], ["Ge", 0.3758, 0.125, 0.0387], ["Ge", 0.1268, 0.8904, 0.0436], ["Ge", 0.3797, 0.6258, 0.0356], ["Ge", 0.6196, 0.3676, 0.0433], ["Ge", 0.8626, 0.1238, 0.0421], ["Ge", 0.6289, 0.8797, 0.0404], ["Ge", 0.8777, 0.6299, 0.0436], ["Ge", 0.0101, 0.2314, 0.0045], ["Ge", 0.229, 0.0189, 0.9977], ["Ge", 0.979, 0.7859, 0.0062], ["Ge", 0.2578, 0.4915, 0.9935], ["Ge", 0.5391, 0.2122, 0.0004], ["Ge", 0.6993, 0.0505, 0.0012], ["Ge", 0.545, 0.7218, 0.9998], ["Ge", 0.738, 0.5108, 0.0083], ["O", 0.4137, 0.8241, 0.6345], ["N", 0.5588, 0.6163, 0.5567], ["N", 0.9377, 0.5273, 0.7079], ["B", 0.1119, 0.4798, 0.5611], ["N", 0.4562, 0.1839, 0.7877], ["O", 0.9124, 0.9334, 0.9182], ["N", 0.5301, 0.185, 0.7182], ["B", 0.0982, 0.6448, 0.9543], ["B", 0.7885, 0.7452, 0.6559], ["O", 0.2896, 0.0315, 0.6904], ["B", 0.2645, 0.2327, 0.485], ["O", 0.7525, 0.0524, 0.6278], ["O", 0.8836, 0.4218, 0.9119], ["B", 0.6731, 0.1894, 0.8885], ["B", 0.0918, 0.6555, 0.455], ["N", 0.1154, 0.1229, 0.8768], ["N", 0.8668, 0.4372, 0.4927], ["O", 0.0135, 0.544, 0.8764], ["O", 0.4654, 0.6452, 0.8549], ["O", 0.3222, 0.909, 0.5149], ["O", 0.3707, 0.8209, 0.9088], ["O", 0.2755, 0.9985, 0.8971], ["O", 0.5726, 0.5197, 0.6447], ["B", 0.8224, 0.9605, 0.6418], ["O", 0.6673, 0.9332, 0.4899], ["O", 0.399, 0.6367, 0.9418], ["O", 0.152, 0.4958, 0.7191], ["O", 0.1148, 0.1313, 0.9815], ["B", 0.4266, 0.7484, 0.9366], ["B", 0.1565, 0.0106, 0.8841], ["B", 0.3869, 0.2073, 0.5416], ["O", 0.6979, 0.6719, 0.4473], ["N", 0.9261, 0.9718, 0.5408], ["B", 0.9484, 0.2233, 0.8005], ["O", 0.4401, 0.3833, 0.8135], ["Mg", 0.406, 0.5376, 0.8957], ["B", 0.715, 0.5193, 0.8485], ["Mg", 0.4344, 0.9333, 0.6768], ["O", 0.8671, 0.8866, 0.7958], ["B", 0.0166, 0.9156, 0.673], ["B", 0.3942, 0.8467, 0.5973], ["B", 0.5194, 0.5989, 0.8235], ["B", 0.5047, 0.7218, 0.5468], ["B", 0.5994, 0.0963, 0.6999], ["O", 0.7226, 0.4001, 0.8482], ["B", 0.2, 0.4511, 0.9249], ["B", 0.5601, 0.3304, 0.924], ["O", 0.8843, 0.3176, 0.8158], ["O", 0.5669, 0.0683, 0.6614], ["O", 0.7605, 0.5155, 0.5534], ["B", 0.824, 0.7089, 0.8656], ["O", 0.4843, 0.3741, 0.6868], ["B", 0.9781, 0.8621, 0.8936], ["B", 0.6093, 0.0039, 0.8586], ["O", 0.6545, 0.4997, 0.5022], ["N", 0.0281, 0.5498, 0.4619], ["B", 0.9995, 0.9003, 0.5609], ["B", 0.8722, 0.0169, 0.5122], ["B", 0.8006, 0.0976, 0.8354], ["O", 0.9642, 0.2797, 0.9558], ["O", 0.1363, 0.7046, 0.8549], ["N", 0.3324, 0.0007, 0.7668], ["N", 0.1844, 0.4539, 0.5897], ["O", 0.6508, 0.2679, 0.7702], ["O", 0.1218, 0.1426, 0.4205], ["O", 0.2537, 0.8646, 0.8352], ["N", 0.9098, 0.6973, 0.7533], ["B", 0.3844, 0.6679, 0.7686], ["B", 0.8967, 0.5149, 0.8881], ["O", 0.1587, 0.6479, 0.4217], ["N", 0.7311, 0.9926, 0.8396], ["O", 0.7458, 0.2927, 0.4602], ["B", 0.6605, 0.9134, 0.7236], ["O", 0.33, 0.2395, 0.6935], ["O", 0.8638, 0.857, 0.4294], ["N", 0.4692, 0.9131, 0.4626], ["O", 0.2832, 0.2981, 0.4522], ["Mg", 0.1896, 0.2373, 0.8402], ["O", 0.0488, 0.7433, 0.9596], ["O", 0.6686, 0.2751, 0.9173], ["N", 0.0695, 0.974, 0.4587], ["O", 0.0952, 0.8686, 0.694], ["O", 0.5247, 0.9294, 0.8489], ["B", 0.8331, 0.4618, 0.7056], ["B", 0.1212, 0.4591, 0.8732], ["N", 0.0423, 0.5011, 0.5321], ["N", 0.2565, 0.8539, 0.4518], ["O", 0.7515, 0.8429, 0.7401], ["B", 0.7315, 0.3122, 0.7492], ["O", 0.5585, 0.873, 0.7114], ["N", 0.9356, 0.7505, 0.8807], ["O", 0.1598, 0.1629, 0.7244], ["N", 0.2783, 0.9157, 0.9642], ["B", 0.9057, 0.6546, 0.7133], ["N", 0.8004, 0.5839, 0.8714], ["Mg", 0.4102, 0.8095, 0.8469], ["B", 0.8903, 0.3753, 0.9483], ["B", 0.1636, 0.8224, 0.8548], ["O", 0.067, 0.8345, 0.578], ["N", 0.3833, 0.4647, 0.6279], ["N", 0.408, 0.7851, 0.7781], ["O", 0.8156, 0.0704, 0.4836], ["O", 0.5139, 0.8044, 0.9579], ["B", 0.019, 0.6729, 0.8567], ["O", 0.5517, 0.317, 0.626], ["B", 0.0613, 0.4019, 0.7978], ["O", 0.8165, 0.3566, 0.7306], ["O", 0.1154, 0.3727, 0.9048], ["Mg", 0.1232, 0.2123, 0.9276], ["N", 0.8985, 0.1059, 0.8068], ["B", 0.4232, 0.2659, 0.8196], ["N", 0.448, 0.5759, 0.7879], ["B", 0.7049, 0.0311, 0.4706], ["B", 0.525, 0.2387, 0.5983], ["O", 0.073, 0.7615, 0.4733], ["O", 0.8712, 0.8775, 0.9854], ["N", 0.2941, 0.4005, 0.9512], ["O", 0.7168, 0.656, 0.6435], ["O", 0.2938, 0.6342, 0.7425], ["B", 0.9678, 0.62, 0.7838], ["O", 0.8718, 0.7255, 0.6839], ["B", 0.3643, 0.9846, 0.5429], ["N", 0.0921, 0.9002, 0.8802], ["Mg", 0.4705, 0.6174, 0.6105], ["N", 0.0211, 0.5025, 0.7749], ["B", 0.3608, 0.2937, 0.9467], ["O", 0.4041, 0.0921, 0.5313], ["B", 0.3488, 0.8946, 0.4762], ["N", 0.9366, 0.9755, 0.654], ["O", 0.9064, 0.3656, 0.4258], ["B", 0.3768, 0.8937, 0.7725], ["B", 0.1321, 0.8631, 0.4646], ["B", 0.3488, 0.1143, 0.7796], ["B", 0.5587, 0.8809, 0.4905], ["B", 0.2831, 0.4523, 0.6097], ["O", 0.9649, 0.6636, 0.8192], ["O", 0.7516, 0.7781, 0.843], ["N", 0.7695, 0.1963, 0.8595], ["N", 0.4873, 0.2856, 0.9569], ["B", 0.8499, 0.9404, 0.9513], ["N", 0.5857, 0.1027, 0.8839], ["O", 0.4121, 0.7502, 0.5721], ["B", 0.8433, 0.8067, 0.7612], ["B", 0.8407, 0.3658, 0.4593], ["O", 0.6356, 0.5678, 0.8235], ["B", 0.639, 0.0831, 0.6281], ["Mg", 0.1691, 0.966, 0.7328], ["O", 0.3609, 0.2269, 0.8501], ["B", 0.7777, 0.8848, 0.8275], ["O", 0.7656, 0.8511, 0.64], ["O", 0.7593, 0.0201, 0.9542], ["N", 0.6425, 0.0865, 0.4393], ["B", 0.2649, 0.141, 0.701], ["B", 0.3997, 0.4617, 0.7866], ["O", 0.54, 0.7961, 0.5174], ["O", 0.3065, 0.4329, 0.7618], ["B", 0.6787, 0.5521, 0.6582], ["O", 0.2442, 0.1841, 0.7863], ["B", 0.9832, 0.4971, 0.4976], ["B", 0.0405, 0.4998, 0.7329], ["B", 0.6481, 0.553, 0.542], ["O", 0.3686, 0.9548, 0.5813], ["B", 0.9443, 0.9994, 0.7886], ["B", 0.7739, 0.4753, 0.516], ["O", 0.0382, 0.9856, 0.7684], ["B", 0.5417, 0.2057, 0.7592], ["O", 0.3143, 0.273, 0.5184], ["O", 0.5864, 0.134, 0.5965], ["O", 0.2001, 0.1286, 0.485], ["O", 0.6856, 0.0355, 0.7199], ["B", 0.4458, 0.2679, 0.6976], ["B", 0.1499, 0.2051, 0.7618], ["B", 0.1329, 0.0839, 0.4553], ["O", 0.4409, 0.2649, 0.5708], ["O", 0.6489, 0.6141, 0.983], ["O", 0.2309, 0.5106, 0.8875], ["O", 0.3066, 0.2007, 0.9307], ["N", 0.0542, 0.2714, 0.7819], ["B", 0.3046, 0.9122, 0.925], ["O", 0.1179, 0.4041, 0.8341], ["O", 0.832, 0.4214, 0.9791], ["B", 0.2531, 0.5218, 0.7406], ["N", 0.1434, 0.5391, 0.9556], ["B", 0.4926, 0.413, 0.6463], ["B", 0.7938, 0.3075, 0.8428], ["O", 0.5152, 0.4115, 0.9011], ["O", 0.734, 0.4846, 0.686], ["Mg", 0.408, 0.1166, 0.8909]]}, "definitions": "The barrier for holes is the channel's valence edge less the insulator's, and that for electrons is the insulator's conduction edge less the channel's. By our own rule, the glass's valence edge passes over one filled level for every 20 anions, which in oxides usually puts it 0.2 to 0.7 eV under the highest, and with nitrogen can put it further. Its conduction edge passes over up to as many empty levels that are spread over fewer than ten atoms.", "notes_on_the_results": {"why_null": "Most of this design's stacks have no gap, so charge can cross their interfaces and pin the line-up. The mean barriers are left null, as are those of each stack with no gap."}, "run_times": ["r²SCAN and HSE06 on the channel's crystal in our DFT code (8 atoms): 44 s on 16 vCPUs (Intel Xeon).", "melt, quench and vibrations of the glass with PET-MAD, 6 runs (138 atoms): 2,849 to 3,872 s each on 4 vCPUs (AMD EPYC).", "r²SCAN relaxation of the glass in our DFT code, 6 runs (138 atoms): 164 to 1,319 s each on 16 vCPUs (AMD EPYC, Intel Xeon).", "levels of the glass in our DFT code, once with HSE06 and twice with dielectric-dependent PBE0, 6 runs (138 atoms): 234 to 450 s each on 16 vCPUs (AMD EPYC).", "melt and quench of the insulator on the channel with PET-MAD, 10 runs (276 atoms): 718 to 1,959 s each on 16 vCPUs (AMD EPYC, Intel Xeon).", "r²SCAN relaxation of the stack in our DFT code, 10 runs (276 atoms): 259 to 540 s each on 16 vCPUs (AMD EPYC, Intel Xeon)."]}